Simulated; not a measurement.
{"material": "amorphous SiO₂/largely crystalline HfO₂ with an oxide layer of 50% La and 50% Li", "family": "dipole layers between amorphous silica and largely crystalline hafnia", "design": {"dopant": "La", "codopant": "Li", "share": 50}, "added_cations_1e14_per_cm2": {"La": 3.63, "Li": 3.63}, "method": "Learned potentials made this structure. NEP89 quenched the two films, and PET-MAD relaxed them, and then, with every mass set to 25 u, melted the middle of the stack at 5000 K, held it at 3200 K for 4.5 ps, cooled it to 1400 K in 9 ps and then to 100 K, and relaxed it. r²SCAN at 500 eV (PAW, Γ point, dipole correction) then relaxed it for up to 12 steps, towards 0.12 eV/Å. Atoms tagged 0 stayed where the potentials put them, and those tagged 2 moved as one body. The undoped stacks' and crystalline oxides' values were calculated beforehand in the DFT code, with the same PAW files. A threshold shift is the vacuum step of a blank, which is the same stack with a layer of HfO₂, less this stack's.", "check_against_measurements": "This method missed its check: for six elements, differences between mean shifts were 0.32 V off, where 0.25 was allowed and predicting no change gives 0.44. That supports a large change's direction, and not its size. The other quantities are unchecked. No measured shift was compared for Li.", "limits": "There is no silicon channel, gate metal or fixed charge, and the layer was put at the interface by hand. The potentials have no explicit long-range electrostatics. PET-MAD's energies favour large dipoles more than r²SCAN's do, so it probably exaggerates differences between layers. The slab's free faces can set its gap. The melt's height is fixed by an assumed volume for each oxide, which the added thickness mostly repeats.", "note": "This is one small glass. Its step scatters from glass to glass by 0.6 to 1.2 V, depending on the layer, so only the mean of many is a prediction. A state's shares are as the DFT code divides it among the atoms, and another division would give other shares.", "zero_of_the_shifts": "The blank only adds HfO₂ to HfO₂, which should shift nothing, yet its vacuum step lies 0.26 ± 0.05 V from that of the stack with no layer, for an unknown cause. So the zero of these shifts is unsure by about that much, and those from the blank were mostly more negative than the measured ones.", "threshold_shift_of_all_cells_V": {"mean": -0.989, "standard_error": 0.079, "cells": 128, "mean_from_the_stack_with_no_layer": -0.724}, "r2SCAN": {"vacuum_step_hafnia_less_silica_eV": -0.692, "slab_gap_eV": 4.029, "highest_filled_state_shares": {"Si": 0.01, "O": 0.91, "Hf": 0.02, "Li": 0.0, "La": 0.05}, "lowest_empty_state_shares": {"Si": 0.0, "O": 0.4, "Hf": 0.45, "Li": 0.0, "La": 0.15}, "threshold_shift_V": -0.913, "largest_force_left_eV_per_angstrom": 0.114, "dopants": {"La": {"effective_coordination_number": 5.49, "oxygen_bond_angstrom": 2.427, "share_of_its_oxygens_on_Si": 0.41, "share_of_its_oxygens_on_Hf": 0.77}, "Li": {"effective_coordination_number": 3.11, "oxygen_bond_angstrom": 1.953, "share_of_its_oxygens_on_Si": 0.46, "share_of_its_oxygens_on_Hf": 0.62}}, "Si_O_Si_bridges": 41, "oxygens_on_one_Si": 14, "O_O_bonds": 0}, "structure_from_the_learned_potentials": {"cell_angstrom": [10.5, 10.5, 29.0], "elements": "Si Si O O Si O O Si O Si Si Si O O O O Si Si O O O O Si O O O O O Si O Si O O O O O Si O Si O Si O O O O O O O O O Si O Si Si Si Si O Si O O O O O Si Si O O O O O O Si O Hf O Hf O O O O O O O O O Hf O Hf Hf O O O O O O Hf Hf O Hf Hf O O O O O O Hf Hf O Hf Hf Hf O O Hf O Hf O O Hf O Hf O O Hf Hf O Hf O O O O O O Hf O O O O Hf O Hf O O Li Li La O Li O La O La O O O O Li La O", "tags": "0110000100011010001011010101101001010110101110000001011100011110110101012221211111212112122112121111211222211121222122222222121122211122112211111111111111111111", "positions_angstrom": [[4.136, 7.156, 6.588], [7.112, 9.749, 12.583], [7.616, 2.359, 11.074], [8.192, 3.64, 8.907], [0.783, 10.255, 6.24], [3.46, 0.611, 9.272], [5.888, 6.121, 8.807], [7.749, 10.308, 15.722], [10.328, 5.417, 8.185], [1.398, 2.364, 6.734], [1.23, 7.497, 6.16], [5.082, 5.204, 16.19], [9.104, 7.236, 12.612], [1.045, 3.868, 6.31], [2.601, 2.718, 10.322], [9.166, 0.664, 9.106], [3.33, 0.616, 7.665], [4.938, 7.411, 9.204], [9.188, 0.36, 16.192], [4.761, 0.127, 7.126], [6.273, 2.835, 13.354], [8.331, 4.548, 14.138], [5.347, 4.935, 7.785], [3.004, 0.548, 11.962], [4.253, 4.158, 8.694], [3.937, 5.081, 15.096], [7.31, 9.97, 7.341], [1.522, 6.445, 10.007], [9.435, 8.258, 11.37], [4.71, 5.647, 6.469], [8.68, 3.406, 10.452], [0.608, 2.029, 8.115], [0.932, 1.259, 5.605], [1.046, 0.602, 10.308], [3.703, 7.352, 8.147], [3.519, 4.983, 11.089], [5.804, 9.42, 7.41], [5.096, 2.833, 10.958], [9.583, 4.222, 13.062], [8.168, 1.87, 6.96], [10.495, 1.48, 9.485], [9.794, 10.191, 6.837], [6.276, 4.118, 15.635], [6.145, 0.53, 12.159], [0.342, 8.817, 11.88], [0.265, 6.257, 5.716], [1.03, 7.616, 7.789], [5.348, 8.243, 6.342], [2.071, 10.156, 7.259], [5.714, 8.797, 8.913], [7.937, 3.423, 7.333], [10.135, 2.738, 10.39], [8.584, 0.428, 7.584], [2.58, 1.097, 10.537], [3.894, 3.669, 10.23], [2.777, 6.424, 11.025], [6.418, 3.913, 7.156], [10.377, 4.962, 6.623], [2.784, 7.264, 5.732], [4.206, 7.354, 10.664], [8.208, 9.382, 11.422], [8.895, 4.578, 11.555], [6.161, 5.608, 13.397], [0.256, 6.779, 8.954], [6.252, 2.141, 11.86], [0.334, 5.203, 13.449], [2.973, 2.084, 7.036], [9.613, 7.54, 9.85], [0.846, 8.879, 5.389], [2.446, 6.977, 12.485], [8.918, 4.305, 6.378], [6.713, 4.269, 14.034], [3.514, 0.325, 23.547], [10.134, 7.323, 22.083], [6.0, 2.073, 21.783], [0.636, 4.373, 18.178], [5.998, 5.572, 21.79], [4.631, 7.167, 19.52], [7.684, 7.218, 18.97], [7.225, 2.215, 18.549], [7.808, 10.079, 14.048], [1.999, 0.447, 18.842], [0.749, 9.071, 21.791], [2.166, 8.712, 17.18], [0.746, 5.574, 21.796], [0.629, 7.529, 13.562], [1.495, 0.818, 16.098], [2.221, 2.074, 23.175], [8.867, 8.783, 19.444], [8.763, 3.822, 23.552], [8.723, 2.078, 21.588], [10.214, 8.979, 17.93], [9.703, 0.343, 19.79], [3.476, 2.08, 21.591], [7.088, 9.68, 18.877], [10.134, 3.823, 22.08], [5.904, 0.665, 18.276], [4.595, 4.834, 17.659], [3.666, 5.281, 19.325], [8.908, 2.213, 19.517], [5.999, 9.072, 21.788], [10.194, 2.368, 17.969], [2.295, 2.869, 13.832], [3.475, 9.071, 21.594], [3.512, 3.822, 23.55], [8.721, 5.572, 21.595], [2.22, 5.572, 23.18], [3.313, 1.984, 19.455], [6.643, 0.935, 16.179], [0.227, 0.461, 17.531], [2.22, 9.071, 23.178], [3.22, 10.38, 16.642], [8.763, 0.326, 23.542], [8.761, 7.323, 23.553], [7.469, 9.071, 23.176], [10.253, 7.457, 20.061], [10.137, 0.323, 22.075], [6.321, 3.822, 23.601], [3.471, 5.572, 21.593], [7.471, 2.074, 23.172], [3.511, 7.322, 23.548], [4.887, 0.324, 22.077], [6.324, 0.325, 23.601], [1.071, 3.821, 23.607], [0.584, 7.347, 16.733], [7.469, 5.572, 23.178], [2.205, 3.666, 19.275], [2.036, 4.581, 14.722], [1.074, 0.324, 23.601], [1.071, 7.325, 23.611], [6.321, 7.323, 23.604], [4.799, 0.603, 19.968], [9.998, 5.88, 17.531], [1.687, 9.165, 14.084], [4.883, 3.822, 22.076], [8.723, 9.069, 21.593], [4.141, 1.569, 17.595], [1.951, 6.177, 18.546], [0.749, 2.075, 21.788], [4.884, 7.321, 22.077], [1.34, 3.968, 16.405], [6.068, 7.91, 18.038], [4.788, 9.464, 17.665], [4.644, 3.639, 20.008], [5.274, 1.473, 14.915], [8.948, 5.881, 19.65], [7.672, 7.22, 14.6], [4.105, 10.498, 14.915], [7.296, 2.728, 16.672], [5.861, 6.647, 16.378], [2.171, 8.496, 19.493], [6.164, 8.461, 12.868], [3.687, 9.165, 13.098], [9.816, 3.966, 19.901], [7.288, 8.855, 16.309], [9.861, 7.805, 15.194], [1.637, 6.624, 15.213], [5.671, 6.727, 12.103], [1.01, 1.12, 13.7], [9.897, 2.676, 13.243]]}, "structure_after_r2SCAN": {"cell_angstrom": [10.5, 10.5, 29.0], "elements": "Si Si O O Si O O Si O Si Si Si O O O O Si Si O O O O Si O O O O O Si O Si O O O O O Si O Si O Si O O O O O O O O O Si O Si Si Si Si O Si O O O O O Si Si O O O O O O Si O Hf O Hf O O O O O O O O O Hf O Hf Hf O O O O O O Hf Hf O Hf Hf O O O O O O Hf Hf O Hf Hf Hf O O Hf O Hf O O Hf O Hf O O Hf Hf O Hf O O O O O O Hf O O O O Hf O Hf O O Li Li La O Li O La O La O O O O Li La O", "tags": "0110000100011010001011010101101001010110101110000001011100011110110101012221211111212112122112121111211222211121222122222222121122211122112211111111111111111111", "positions_angstrom": [[4.136, 7.156, 6.588], [7.06, 9.774, 12.427], [7.611, 2.317, 11.027], [8.192, 3.64, 8.907], [0.783, 10.255, 6.24], [3.46, 0.611, 9.272], [5.888, 6.121, 8.807], [7.655, 10.422, 15.497], [10.328, 5.417, 8.185], [1.398, 2.364, 6.734], [1.23, 7.497, 6.16], [4.974, 5.343, 15.966], [9.011, 7.293, 12.487], [1.045, 3.868, 6.31], [2.567, 2.741, 10.273], [9.166, 0.664, 9.106], [3.33, 0.616, 7.665], [4.938, 7.411, 9.204], [9.076, 0.479, 16.0], [4.761, 0.127, 7.126], [6.241, 2.848, 13.262], [8.276, 4.566, 14.096], [5.347, 4.935, 7.785], [3.02, 0.601, 11.926], [4.253, 4.158, 8.694], [3.89, 5.312, 14.808], [7.31, 9.97, 7.341], [1.504, 6.446, 10.001], [9.353, 8.286, 11.234], [4.71, 5.647, 6.469], [8.662, 3.393, 10.442], [0.608, 2.029, 8.115], [0.932, 1.259, 5.605], [1.04, 0.618, 10.305], [3.703, 7.352, 8.147], [3.494, 4.992, 11.072], [5.804, 9.42, 7.41], [5.082, 2.846, 10.886], [9.516, 4.268, 13.006], [8.168, 1.87, 6.96], [10.486, 1.492, 9.484], [9.794, 10.191, 6.837], [6.148, 4.216, 15.476], [6.06, 0.528, 12.015], [0.276, 8.833, 11.699], [0.265, 6.257, 5.716], [1.03, 7.616, 7.789], [5.348, 8.243, 6.342], [2.071, 10.156, 7.259], [5.714, 8.797, 8.913], [7.937, 3.423, 7.333], [10.13, 2.755, 10.382], [8.584, 0.428, 7.584], [2.572, 1.127, 10.508], [3.865, 3.682, 10.213], [2.762, 6.429, 11.009], [6.418, 3.913, 7.156], [10.377, 4.962, 6.623], [2.784, 7.264, 5.732], [4.185, 7.364, 10.651], [8.128, 9.406, 11.246], [8.811, 4.594, 11.511], [6.162, 5.627, 13.195], [0.256, 6.779, 8.954], [6.221, 2.136, 11.778], [0.251, 5.282, 13.321], [2.973, 2.084, 7.036], [9.547, 7.524, 9.749], [0.846, 8.879, 5.389], [2.401, 6.981, 12.456], [8.918, 4.305, 6.378], [6.659, 4.31, 13.898], [3.411, 0.495, 23.274], [10.031, 7.493, 21.811], [5.897, 2.244, 21.511], [0.515, 4.479, 17.903], [5.895, 5.743, 21.518], [4.508, 7.322, 19.256], [7.581, 7.377, 18.741], [7.108, 2.4, 18.286], [7.787, 10.172, 13.844], [1.91, 0.611, 18.606], [0.646, 9.242, 21.519], [2.109, 8.843, 16.972], [0.644, 5.744, 21.524], [0.54, 7.627, 13.427], [1.389, 0.943, 15.898], [2.118, 2.244, 22.903], [8.767, 8.94, 19.183], [8.66, 3.992, 23.28], [8.621, 2.249, 21.315], [10.146, 9.126, 17.695], [9.6, 0.519, 19.503], [3.374, 2.25, 21.319], [6.992, 9.845, 18.635], [10.031, 3.993, 21.808], [5.815, 0.83, 18.017], [4.375, 4.956, 17.384], [3.517, 5.441, 19.066], [8.784, 2.388, 19.251], [5.896, 9.242, 21.516], [10.043, 2.538, 17.679], [2.326, 3.02, 13.614], [3.372, 9.241, 21.322], [3.409, 3.993, 23.277], [8.618, 5.742, 21.323], [2.117, 5.742, 22.908], [3.225, 2.166, 19.193], [6.55, 1.056, 15.926], [0.102, 0.616, 17.32], [2.117, 9.242, 22.906], [3.119, 10.535, 16.461], [8.66, 0.496, 23.27], [8.658, 7.493, 23.281], [7.366, 9.242, 22.904], [10.16, 7.618, 19.793], [10.034, 0.494, 21.802], [6.219, 3.992, 23.329], [3.368, 5.742, 21.321], [7.368, 2.244, 22.9], [3.408, 7.492, 23.276], [4.784, 0.494, 21.805], [6.221, 0.495, 23.329], [0.968, 3.992, 23.335], [0.536, 7.444, 16.588], [7.366, 5.742, 22.906], [2.079, 3.829, 19.046], [2.0, 4.716, 14.501], [0.971, 0.494, 23.329], [0.968, 7.495, 23.339], [6.218, 7.494, 23.332], [4.712, 0.786, 19.706], [9.859, 5.97, 17.278], [1.61, 9.264, 13.898], [4.78, 3.993, 21.804], [8.62, 9.239, 21.321], [4.053, 1.741, 17.34], [1.797, 6.343, 18.274], [0.646, 2.245, 21.516], [4.781, 7.491, 21.805], [1.333, 4.066, 16.18], [5.959, 8.068, 17.828], [4.698, 9.622, 17.437], [4.536, 3.82, 19.735], [5.14, 1.63, 14.732], [8.856, 6.029, 19.354], [7.643, 7.26, 14.5], [4.003, 10.63, 14.737], [7.264, 2.834, 16.416], [5.777, 6.759, 16.2], [2.064, 8.673, 19.269], [6.133, 8.487, 12.755], [3.667, 9.173, 13.03], [9.711, 4.117, 19.64], [7.175, 8.978, 16.087], [9.795, 7.919, 15.037], [1.562, 6.739, 15.062], [5.719, 6.794, 11.968], [1.043, 1.232, 13.547], [9.848, 2.73, 13.18]]}, "run_times": ["melt and quench of 2 cells with the learned potential PET-MAD, 64 runs (160 atoms): 3,018 to 5,734 s each on 4 vCPUs (AMD EPYC, Intel Xeon).", "r²SCAN relaxation, 128 runs (160 atoms): 147 to 932 s each on 16 vCPUs (AMD EPYC, Intel Xeon).", "HSE06 single point, 4 runs (160 atoms): 391 to 880 s each on 16 vCPUs (AMD EPYC, Intel Xeon)."]}